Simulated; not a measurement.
{"formula": "ScGeSbO6", "space_group": "P4_2nm", "property": "large polarons", "method": {"name": "r²SCAN, by Fröhlich's model and Feynman's solution of it, from the band masses, the Born charges and the vibrations at Γ", "program": "dft", "known_error": "In our tests on six simple semiconductors and halides, the electrons' coupling lay within 20% of the value that follows from measurements in five (listed by Devreese, arXiv:cond-mat/0004497) and was half of it in CuCl (whose measured phonon we took from memory), and holes, edges of d or f bands and compounds of Pb, Bi or Po weren't tested."}, "notes": ["Spin–orbit coupling is left out. Where an edge is made of the levels of Sb, other than s levels, it can change that carrier's mass severalfold, and the other values change with the mass.", "Masses are in electron masses, at the polar phonons' energy from each band edge, and α is the Fröhlich coupling. The model leaves out short-range forces, which can trap a carrier whatever its α.", "The remaining notes are on the crystal's structure and ground state.", "The gap in r²SCAN is typically 20 to 30% too narrow, by our tests."], "caution": "Some of these results are doubtful; see the notes after them.", "structure": {"cell": {"a": 4.631, "c": 9.16}, "sites": [["Sc", "2a", 0, 0, 0], ["Ge", "2a", 0, 0, 0.332], ["Sb", "2a", 0, 0, 0.6668], ["O", "4c", 0.184, 0.184, 0.4934], ["O", "4c", 0.1955, 0.1955, 0.1784], ["O", "4c", 0.2069, 0.2069, 0.8257]], "relaxed_in": "r²SCAN", "starting_structure": "a calculated one from the Alexandria database"}, "values": {"electron_frohlich_coupling": 1.35, "electron_polaron_binding_meV": 112, "electron_polaron_mass_m_e": 0.48, "hole_frohlich_coupling": 2.88, "hole_polaron_binding_meV": 245, "hole_polaron_mass_m_e": 3.2, "mean_longitudinal_polar_phonon_meV": 82}, "ground_state": {"method": "r²SCAN", "program": "dft", "energy_above_hull_meV_per_atom": 48, "magnetic_order": "none"}, "notes_on_the_results": {"notes": ["ε∞ is 4.20 and ε₀ is 14.1, and 1/ε∞ − 1/ε₀, as a mean over directions, is 0.167. The longitudinal polar modes that screen most lie between 49 and 97 meV.", "Electrons, at Γ: the conductivity mass is 0.38, and α uses ⟨√m⟩² = 0.38. Summed over the polar modes, α is 1.35, and with a mean phonon of 81 meV the length √(ħ/2mω) is 11.1 Å. The polaron is bound by 112 meV, and its mass is 0.48.", "Holes, at Γ: the conductivity mass is 1.7, and α uses ⟨√m⟩² = 1.7. Summed over the polar modes, α is 2.88, and with a mean phonon of 82 meV the length √(ħ/2mω) is 5.2 Å. The polaron is bound by 245 meV, and its mass is 3.2. So heavy a carrier, with so short a length, may really be a small polaron, which this model doesn't describe.", "The remaining notes are on the crystal's structure and ground state.", "The crystal lies 48 meV per atom above another structure of this formula, one from our own calculations in space group P321."]}, "run_times": {"this_property": ["r²SCAN DFPT Γ-point phonons, permittivity and Born charges with their ground state (18 atoms, 64 k-points, further k-points of its own for the field's response): 41 s on 16 vCPUs (AMD EPYC).", "r²SCAN single point with band energies (18 atoms, 75 k-points, bands at 49 k-points): 37 s on 4 vCPUs (Intel Xeon).", "Together these used 13 vCPU-minutes."]}}